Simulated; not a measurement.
{"formula": "Rb8Fe2O7", "space_group": "P2_1/c", "property": "dielectric response", "method": {"name": "r²SCAN+U (U = 2.5 eV on Fe) finite displacements for the vibrations and the Born charges, by forces and Berry phases, and HSE06 perturbation theory for the electronic permittivity, at 0 K, in its magnetic order and averaged over that order's domains", "program": "dft", "known_error": "In our tests of this method on magnetic insulators in which HSE06 gave a value, most of them with a U, the electronic permittivity was typically 5% from the measured one (12 crystals, whose mean errors reached 10%), and the static one typically 7% (15, many measured at room temperature, whose mean errors reached 21%)."}, "notes": ["Perturbation theory here doesn't take r²SCAN with spin, so the electronic permittivity is HSE06's, on the same structure.", "The indices and the reflectance, at normal incidence, hold well below the gap and above the vibrations, and the polarisability is by Clausius and Mossotti's relation. A single permittivity is a mean over directions, and the single index and the reflectance follow from the mean electronic permittivity. The principal indices are listed lowest first, and the birefringence is their spread.", "Tensors have x along a and y in the plane of a and b, and a Born tensor is that of the atom at its site's listed position, with a row for each direction of the field. An element's sites are numbered in the structure's order.", "The listed frequencies are harmonic, at Γ and transverse, with each degenerate set given once. Stability away from Γ wasn't calculated.", "The remaining notes are on the crystal's structure and ground state.", "In our tests on oxides, the gap in r²SCAN with a U missed measured ones by 0.5 eV on average, and was about as often too wide as too narrow.", "r²SCAN+U can choose the wrong magnetic order, or give one to a crystal that really has none."], "structure": {"cell": {"a": 6.975, "b": 17.394, "c": 6.916, "beta": 118.98}, "sites": [["Rb", "4e", 0.2188, 0.1904, 0.4533], ["Rb", "4e", 0.2293, 0.5046, 0.9601], ["Rb", "4e", 0.235, 0.7109, 0.9507], ["Rb", "4e", 0.3623, 0.0806, 0.0051], ["Fe", "4e", 0.142, 0.5965, 0.5012], ["O", "2a", 0, 0, 0], ["O", "4e", 0.0425, 0.1763, 0.9956], ["O", "4e", 0.1651, 0.6042, 0.2398], ["O", "4e", 0.4197, 0.5997, 0.7586]], "relaxed_in": "r²SCAN+U (U = 2.5 eV on Fe)", "starting_structure": "a calculated one from the Materials Project"}, "values": {"static_permittivity": 8.5, "electronic_permittivity": 2.97, "ionic_permittivity": 5.54, "refractive_index": 1.72, "principal_refractive_indices": [1.716, 1.719, 1.73], "birefringence": 0.014, "reflectance_below_the_gap": 0.07, "electronic_polarisability_Å3_per_formula_unit": 34.7, "static_permittivity_tensor": [[7.84, 0, -0.38], [0, 9.57, 0], [-0.38, 0, 8.1]], "electronic_permittivity_tensor": [[2.95, 0, 0], [0, 2.96, 0], [0, 0, 2.99]], "born_charges_e": [{"site": "Rb1", "mean": 1.19, "tensor": [[1.09, -0.14, 0.15], [-0.1, 1.26, 0.08], [0.2, 0.03, 1.24]]}, {"site": "Rb2", "mean": 1.15, "tensor": [[1.04, -0.06, -0.04], [0.04, 1.02, 0.01], [-0.05, 0.01, 1.38]]}, {"site": "Rb3", "mean": 1.21, "tensor": [[1.0, -0.13, -0.16], [-0.17, 1.38, 0.11], [-0.18, 0.06, 1.25]]}, {"site": "Rb4", "mean": 1.19, "tensor": [[1.65, 0.08, 0.01], [0.06, 0.99, 0], [0.01, -0.03, 0.94]]}, {"site": "Fe", "mean": 2.33, "tensor": [[2.3, -0.04, 0.02], [0.04, 2.28, -0.07], [-0.02, -0.02, 2.4]]}, {"site": "O1", "mean": -1.96, "tensor": [[-1.78, 0.79, 0], [1.01, -2.72, 0], [-0.01, 0.02, -1.37]]}, {"site": "O2", "mean": -2.06, "tensor": [[-2.04, -0.52, 0.08], [-0.65, -2.47, 0.06], [0.09, 0.07, -1.65]]}, {"site": "O3", "mean": -2.01, "tensor": [[-2.01, 0.09, 0.61], [0, -1.57, 0.22], [0.6, 0.09, -2.44]]}, {"site": "O4", "mean": -2.03, "tensor": [[-2.14, 0.03, -0.67], [-0.03, -1.53, -0.16], [-0.64, -0.05, -2.43]]}], "infrared_active_frequencies_cm-1": [27, 35, 41, 47, 48, 59, 62, 62, 70, 72, 77, 78, 85, 85, 87, 91, 99, 108, 112, 121, 124, 130, 141, 150, 160, 162, 165, 171, 173, 180, 188, 193, 196, 264, 265, 274, 275, 283, 312, 317, 320, 328, 330, 512, 515, 520, 526, 531, 559, 638, 641], "permittivity_that_each_adds": [0.01, 0.0, 0.02, 0.13, 0.01, 0.01, 0.12, 0.22, 0.03, 0.15, 0.16, 0.18, 0.07, 0.09, 0.21, 0.09, 0.0, 0.1, 0.02, 0.05, 0.01, 0.55, 0.41, 0.2, 0.2, 0.57, 0.02, 0.02, 0.42, 0.01, 0.03, 0.06, 0.0, 0.05, 0.07, 0.11, 0.05, 0.19, 0.06, 0.0, 0.01, 0.12, 0.01, 0.19, 0.23, 0.0, 0.24, 0.01, 0.0, 0.01, 0.0], "other_optical_frequencies_cm-1": [37, 41, 45, 54, 56, 61, 68, 73, 73, 80, 81, 84, 88, 90, 96, 97, 98, 104, 105, 107, 110, 110, 114, 121, 154, 156, 157, 163, 184, 186, 192, 193, 217, 218, 241, 256, 287, 288, 291, 296, 342, 343, 519, 521, 525, 544, 594, 595], "highest_polar_longitudinal_frequency_cm-1": 643}, "ground_state": {"method": "r²SCAN+U", "program": "dft", "energy_above_hull_meV_per_atom": 0, "magnetic_order": "antiferromagnetic"}, "notes_on_the_results": {"notes": ["Of the 5.54 that the ions add to the mean permittivity, 0.57 comes from the vibration at 162 cm⁻¹ (kinetic energy 40% O, 31% Rb and 29% Fe) and 0.55 from that at 130 cm⁻¹ (50% Rb, 31% O and 20% Fe). The lowest vibration that adds 0.1 or more is at 47 cm⁻¹ (97% Rb), and adds 0.13. The polar vibrations' mean frequency, weighted by what each adds and taken over inverse squares, is 112 cm⁻¹. That leaves out those under 47 cm⁻¹, which together add only 0.03.", "The lowest optical vibration's kinetic energy is 75% Rb, 13% Fe and 12% O, and the highest one's 97% O.", "The structure's symmetry forbids piezoelectricity.", "For comparison, the crystal was relaxed again and calculated wholly in PBEsol, with a U of 3.5 eV on Fe. Its volume there is 2.1% smaller. Its gap on the k-mesh is then 1.60 eV. That gives a mean electronic permittivity of 3.51 and a static one of 9.49, with the lowest vibration at 27 cm⁻¹. That relaxation, and any run in PBEsol with phonons or Berry phases, count in this record's times, but not in its values."]}, "run_times": {"this_property": ["r²SCAN+U finite-difference Γ-point phonons with their ground state (68 atoms, 12 k-points, spin-polarised): 2.8 h on 16 vCPUs (Intel Xeon).", "r²SCAN+U single point with Berry-phase polarisation, 103 runs (68 atoms, 30 k-points, spin-polarised): 99 s to 9.0 min each on 16 vCPUs, summing to 7.9 h.", "HSE06 single point (68 atoms, 4 k-points, spin-polarised): 3.8 min on 16 vCPUs (Intel Xeon).", "HSE06 DFPT permittivity and Born charges with their ground state (68 atoms, 4 k-points, further k-points of its own for the field's response, spin-polarised): 91 min on 32 vCPUs (Intel Xeon).", "PBEsol+U single point, 2 runs (68 atoms, spin-polarised): 72 s (8 k-points) and 2.3 min (36 k-points) on 16 vCPUs (Intel Xeon).", "PBEsol+U relaxation (68 atoms, 8 k-points, spin-polarised, 5 steps): 52 s on 16 vCPUs (AMD EPYC).", "PBEsol+U single point with band energies, 2 runs (68 atoms, 36 k-points, spin-polarised): 1.8 min (bands at 20 k-points) and 2.9 min (bands at 34 k-points) on 16 vCPUs (AMD EPYC).", "PBEsol+U DFPT Γ-point phonons, permittivity and Born charges with their ground state (68 atoms, 12 k-points, further k-points of its own for the field's response, spin-polarised): 71 min on 16 vCPUs (Intel Xeon).", "Together these used 241 vCPU-hours."]}}